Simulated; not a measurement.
{"formula": "Tm", "space_group": "P6_3/mmc", "property": "sound speeds, the Debye temperature, and rough estimates of the thermal conductivity", "method": {"name": "Christoffel's equation for sound, starting from the crystal as relaxed in MS2", "program": "VASP 6.6.1", "run_in": "MS2", "by_quantity": ["Debye temperature, longitudinal speed of sound, transverse speed of sound: MS2, from the elastic constants"], "in_general": "The elastic constants, from strained cells in the ground state's own method, give the speeds and the Debye temperature. Cahill's model gives the conductivity of a glass, and Slack's formula a rough one for the crystal, with no scattering calculated and the anharmonicity guessed from Poisson's ratio. In our test on 51 measured crystals, with r²SCAN's elastic constants, Slack's was typically off by a factor of 2.6, either way. The ground state's own program gives the stresses. Our own scripts fit the elastic constants to them, and apply the published formulas.", "caveats": ["Our PAW files hold the 4f electrons of Tm in the core, as those of a trivalent ion, so its 4f moments and levels are left out unless a method treats that shell by name."]}, "structure": {"cell": {"a": 3.507, "c": 5.436}, "sites": [["Tm", "2c", "1/3", "2/3", 0.25]], "relaxed_in": "MS2", "starting_structure": "a measured one from the Crystallography Open Database"}, "values": {"longitudinal_sound_speed_of_a_polycrystal_in_km/s": 3.1, "shear_sound_speed_of_a_polycrystal_in_km/s": 1.86, "Debye_mean_of_the_sound_speeds_in_km/s": 2.06, "highest_sound_speed_in_any_direction_in_km/s": 3.16, "lowest_sound_speed_in_any_direction_in_km/s": 1.83, "acoustic_impedance_of_a_polycrystal_in_MRayl": 30.0, "Debye_temperature_from_the_elastic_constants_in_K": 200, "least_lattice_thermal_conductivity_at_300_K_by_Cahill's_model_in_W/(m_K)": 0.39, "lattice_thermal_conductivity_at_300_K_by_Slack's_formula_in_W/(m_K)": null}, "notes_on_the_results": {"notes": ["Sound, from the elastic constants by VASP's MS2: in a polycrystal 3.10 km/s lengthwise and 1.86 in shear, from a bulk modulus of 48.1 GPa, a shear modulus of 33.6 GPa and a density of 9.69 g/cm³. Its acoustic impedance is 30.0 MRayl.", "The three waves' speeds in km/s are 3.10, 1.86 and 1.83 along a; 3.16, 1.83 and 1.83 along c. Over all directions they range from 1.83 to 3.16.", "Debye temperature: 200 K, from a mean speed of 2.06 km/s, which is over the single crystal's directions and weights the slowest waves most.", "Cahill's model gives 0.39 W/(m K) at 300 K for the conductivity that its lattice would have as a glass, which is roughly the least that it could have.", "In MS2 it is a metal, whose electrons carry and scatter heat, so Slack's estimate is left out."]}, "run_times": {"this_calculation": ["The learned potential PET-OMat, finite-difference Hessian to precondition DFT's relaxation, 4 runs (2 atoms): 1 to 9 s each on 4 vCPUs (AMD EPYC), summing to 20 s.", "VASP, MS2 relaxation in a fixed cell for the elastic constants, 2 runs (2 atoms, 7,935 k-points, 1 step): 52 to 59 s each on 16 vCPUs (AMD EPYC).", "VASP, MS2 relaxation in a fixed cell for the elastic constants, 2 runs (2 atoms, 7,935 k-points, 3 steps): 7.0 to 7.1 min each on 32 vCPUs (AMD EPYC).", "Together these used 8.0 vCPU-hours."]}}